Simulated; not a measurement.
{"formula": "RbCo2ScBr8", "space_group": "C2/m", "property": "magnetic ground state among collinear orders", "method": {"name": "r²SCAN+U+rVV10 (U = 2.3 eV on Co)", "program": "dft", "known_error": "On oxides and halides with a U in our tests, it told rightly whether a magnet has a net moment or is an antiferromagnet in 158 of 184, missed measured ordered moments by 0.3 μB on average, and gave an order to 10 of 11 that really have none. Its competing phases and elements may have used any of our builds. Put on one zero, their energies agreed within 0.13 meV per atom in nine of ten, but about one magnetic run in fifty ended in another state."}, "notes": ["The moments are spins alone, and a site's is that within a sphere whose radius is about 0.4 of its atom's shortest bond.", "A label such as Br1 counts that element's sites, in the structure's order.", "In our tests on five chlorides and bromides, the gap in r²SCAN with a U was up to 1.5 eV too narrow."], "caution": "Some of these results are doubtful; see the notes after them.", "structure": {"cell": {"a": 10.798, "b": 7.448, "c": 9.55, "beta": 99.3}, "sites": [["Rb", "2a", 0, 0, 0], ["Co", "4i", 0.3891, 0, 0.7104], ["Sc", "2c", 0, 0, 0.5], ["Br", "4i", 0.2411, 0, 0.489], ["Br", "4i", 0.3167, 0, 0.9293], ["Br", "8j", 0.0352, 0.2479, 0.7034]], "relaxed_in": "r²SCAN+U+rVV10 (U = 2.3 eV on Co)", "starting_structure": "a calculated one from the Alexandria database"}, "values": {"magnetic_order": "antiferromagnetic", "kind_of_order_is_decided_in_this_method": true, "net_moment_μB_per_formula_unit": 0.0, "site_moments_μB": {"Co": [2.59, -2.59], "Br1": [0.03, -0.03], "Br2": [0.05, -0.05], "Br3": [0.03, -0.03]}, "list_of_orders": [{"order": "spins opposed in all of the Co–Co pairs at 5.00 Å, none at 5.66 Å and all at 5.93 Å", "energy_meV_per_magnetic_atom": -0.9}, {"order": "spins opposed in none of the Co–Co pairs at 5.00 Å, all at 5.66 Å and half at 5.93 Å", "energy_meV_per_magnetic_atom": -0.9}, {"order": "spins opposed in none of the Co–Co pairs at 5.00 Å, none at 5.66 Å and half at 5.93 Å", "energy_meV_per_magnetic_atom": -0.9}, {"order": "the ground state's order (spins opposed in all of the Co–Co pairs at 5.00 Å, all at 5.66 Å and all at 5.93 Å)", "energy_meV_per_magnetic_atom": -0.8}, {"order": "parallel spins", "energy_meV_per_magnetic_atom": 0}]}, "ground_state": {"method": "r²SCAN+U+rVV10", "program": "dft", "energy_above_hull_meV_per_atom": 79}, "notes_on_the_results": {"notes": ["By their coarse meshes of k-points, the list's energies can be several meV off.", "The lowest orders that were compared lie within 1 meV per magnetic atom of each other, so in this method the crystal would order only below about 10 K, if at all, unless other pairs of spins couple more strongly.", "Spins are opposed in all of the Co–Co pairs at 5.00 Å and in all at 5.66 Å. The spins form alternating (001) layers, 4.0 to 5.5 Å apart.", "This is the lowest state found from 18 collinear starts. The list's distances and energies, per Co, are from rougher runs with fewer k-points, on the structure relaxed from parallel spins. With the full k-points, and relaxed only where that promised a gain, this state lies 0.8 meV per Co below parallel spins. Relaxing this order promised next to no gain, so its structure is the one to which the parallel start relaxed. The list leaves out further states, from −0.7 up.", "The electrons with a U may settle in several states, and this is the lowest that a search found in this cell."]}}